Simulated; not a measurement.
{"formula": "CaEuZn2Ge2", "space_group": "P-3m1", "property": "band gap", "method": {"name": "HSE06, without phonons or spin–orbit coupling", "program": "dft", "known_error": "In our tests HSE06 closed several narrow gaps, of up to 0.3 eV, and an optical one of 0.75 eV. A zero can also be false where the real crystal has a lower symmetry."}, "notes": ["The remaining notes are on the crystal's structure and ground state.", "r²SCAN puts Eu's filled 4f levels too high, which narrows the gap of a compound of divalent Eu or closes it, and its volume can be 5% too small.", "r²SCAN can choose the wrong magnetic order in a metal."], "caution": "The crystal's structure or ground state is in some doubt; see the notes after the results.", "structure": {"cell": {"a": 4.271, "c": 8.432}, "sites": [["Ca", "1a", 0, 0, 0], ["Eu", "1b", 0, 0, 0.5], ["Zn", "2d", "1/3", "2/3", 0.2471], ["Ge", "2d", "1/3", "2/3", 0.7531]], "relaxed_in": "r²SCAN", "starting_structure": "a calculated one from the Open Quantum Materials Database"}, "values": {"band_gap_eV": 0.0}, "ground_state": {"method": "r²SCAN", "program": "dft", "energy_above_hull_meV_per_atom": 1, "band_gap_eV": 0.0, "magnetic_order": "ferromagnetic", "kind_of_order_is_decided_in_this_method": false}, "notes_on_the_results": {"notes": ["Neither spin has a gap at the Fermi level in HSE06.", "The remaining notes are on the crystal's structure and ground state.", "The magnetic order is undecided, since the lowest states are too close to rank with confidence."]}, "run_times": {"this_property": ["HSE06 single point with band energies, 2 runs (6 atoms, 196 k-points, bands at 5 k-points, spin-polarised): 51 s to 2.0 min each on 16 vCPUs (Intel Xeon).", "PBEsol+U single point, 2 runs (6 atoms, 36 k-points, spin-polarised): 6 to 9 s each on 4 vCPUs (Intel Xeon).", "PBEsol+U search for the lowest filling of the orbitals (6 atoms, 36 k-points, spin-polarised, light settings): 11 s on 4 vCPUs (Intel Xeon).", "Together these used 47 vCPU-minutes."]}}